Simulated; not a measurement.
{"what": "the O 1s and Al 2p XPS lines at a defect", "defect": "interstitial H", "place": "0.3 Å into the amorphous SiO₂ from interface 2, amorphous Al₂O₃ over amorphous SiO₂", "stack": "amorphous Al₂O₃ on amorphous SiO₂", "series": ["XPS lines: interstitial H in a stack of amorphous Al₂O₃ on amorphous SiO₂, by its depth at interface 2, amorphous Al₂O₃ over amorphous SiO₂"], "model": "The clean cell has 235 atoms and is 11.0 × 11.0 Å in the plane. It repeats 11 Å of amorphous Al₂O₃ and 13 Å of amorphous SiO₂, with no vacuum. The periodic stack has 11 Å of amorphous Al₂O₃ and 13 Å of amorphous SiO₂, with two abrupt interfaces and no hydrogen. Both glasses were melted and quenched together, with walls to keep their cations from mixing, on the learned potential NEP89, and then annealed on the learned potential PET-MAD, while a restraint kept the layers from polarising along the normal. This one was chosen from 8 that r²SCAN relaxed, by their energies, gaps, built-in fields and odd coordinations. r²SCAN aged it by keeping whichever of 140 local disturbances lowered it, and relaxed its atoms and its period at a fixed area. It is one model of many possible local structures.", "method": "XPS binding energies by ΔSCF in VASP 6.6.1, with plane waves to 420 eV and PAW potentials, in the screened hybrid HSE06, the meta-GGA r²SCAN and the GGA PBEsol, each self-consistent. A binding energy is the total energy with one core electron taken from one atom, less the ground state's, with the atoms held. The valence electrons relax about the hole. The hole is spherical and has no spin, and the other core electrons are frozen, so there are no multiplets, spin–orbit splittings, satellites or widths. The structures were relaxed beforehand in our DFT code's HSE06. The runs have the one k-point (¼, ¼, ¼). The electron leaves the cell, and the hole's periodic images are removed by this study's own solution of Komsa and Pasquarello's model, with the layers' calculated optical permittivities. That leaves a lone hole at its nearest interface, with the thick layer on each side going on for ever, and with any layer of under 8.5 Å between them as it is. No layer has free carriers. The defect has the lowest form that a search found near its site, from starts that were built by rule or proposed by learned potentials. It's named as it was built, and its bonds show what it became. Only a few of the added and near atoms have a hole. Most near ones were picked for a bond to an added atom or for the largest change of their potential in our DFT code, so they aren't typical. Each charge has the spin that a search for lower electronic states found in our DFT code, and keeps it with the hole. Of the charges that stayed at the defect, those given are up to three that HSE06 has lowest as the Fermi level crosses the gap of amorphous Al₂O₃, with the one at its top, and the neutral one of a bare O vacancy. None under −4 was tried, and those over +4 only for some impurities and added protons. The defect's own images are removed by that model too, with static permittivities, and its cell is lined up with the clean stack at the far atoms. The PAW files are Al_GW, H, O and Si_GW. VASP's warning from BRMIX comes once, as a charged cell's run starts from neutral atoms' densities, and is harmless there. Where mixing didn't settle, a run went on by direct minimisation, and any error from FEXCP is that first try's.", "known_errors": "Against measurements, this study's HSE06 values (r²SCAN's at metals) were off on average by 0.32 eV (28.4%) in 55 shifts of atoms at interfaces or defects (with the right sign in 50 of the 51 of 0.3 eV or more), 0.33 eV (12.1%) in 16 shifts between layers (with the right sign in 16 of the 16 of 0.3 eV or more) and 0.42 eV (42% of a typical shift of 1 eV) in 38 lines counted from another element's or from a metal's Fermi level. Our marks are 25% with nine right signs in ten for each of the first two groups, and 0.5 eV for the third. By those, the first misses. Without GeO₂'s values, whose miss led us to change Ge's PAW file, the first group was 0.29 eV (26.6%) off, and the first misses. 49 more measured values have no calculated one. A measured peak's assignment to a bonding is itself often inferred, and some were measured on another shell, as Ga's and Ge's 3d. Of the shifts in the first two groups, O's 12 were 0.50 eV (32.1%) off. As a test of the frozen core, HSE06's shifts between gas molecules were set against all-electron ΔSCF in PySCF: O 1s was, on average over 15 shifts, 0.02 eV (1%) off; Al 2p was, on average over 2 shifts, 0.15 eV (12%) off. In r²SCAN, a cell of twice the area moved six shifts in three clean stacks by up to 0.04 eV (4% of a shift of 1 eV), and a 4 × 4 mesh of k-points by up to 0.01. A shift between two layers includes this model's interface dipole. Its error can only be judged from the band offsets, which have the functional's own error too. Over this study's defects the size checks average 0.02, 0.03 and 0.07 eV at charges 0, ±1 and ±2 (about 9, 3 and 6% of the initial-state changes), though far-reaching forms have none. At ±3 and ±4, where few have one, the correction for the defect's images averages 0.4 eV (25%). No higher charge has one, so those are the least sure. ", "conventions": "A shift is positive where the binding energy is higher, and counts from a layer's mean line in the clean stack: O 1s and Al 2p from that of the amorphous Al₂O₃. A mean line is that of the layer's regular inner atoms, with their mean initial state and the mean screening of up to three of them. A shift's initial-state part is that of the core's Kohn–Sham level in the ground state, and its final-state part is the rest, which comes from how the hole is screened. Each binding energy is calculated as a difference from the same line in a gas, and put on an absolute scale by the measured O 1s at 539.9 eV in H₂O (as given in Huang, J. Chem. Theory Comput., 20, 7990, 2024) and Al 2p at 79.33 eV in Al(C₅H₇O₂)₃ (as given in Schaaf, Lawrence Berkeley Laboratory preprint LBL-4176, 1975, on an old scale that is probably about 0.2 eV low). A shift uses no measured value. The valence edge of amorphous Al₂O₃ is its bulk's, at the layer's middle in the clean stack, in each functional's own bands, and a crystal's includes spin–orbit coupling. Its distance from this cell's last filled level is our DFT code's, with r²SCAN's for PBEsol. A measurement from the Fermi level is higher by that level's height over the edge. An IAO charge is an atom's charge in our DFT code's intrinsic atomic orbitals, in HSE06, without the hole. Atoms keep their numbers in the clean stack. A depth counts from the plane that divides two layers, which an interface's own atoms can lie on either side of. Interface 1 is amorphous Al₂O₃ under amorphous SiO₂. Interface 2 is amorphous Al₂O₃ over amorphous SiO₂. Added atoms follow the last. A change is an atom's binding energy with the defect, less its own in the clean stack. Places in Å count from the defect's centre, with z across the layers. A size check is what a cell of twice the area, relaxed again, would add to a line's initial-state part, going by the potential at that atom in our DFT code's HSE06. The values don't include it.", "mean_lines_of_the_clean_stack": [{"line": "Al 2p", "layer": "amorphous Al₂O₃", "inner_atoms": 24, "of_which_a_hole_counts_in_the_mean": 3, "shift_eV": "the zero", "Al 2p binding energy from the valence edge of amorphous Al₂O₃, eV": {"HSE06": 72.06, "r²SCAN": 72.88, "PBEsol": 73.17}, "standard_deviation_of_their_initial_state_shifts_in_PBEsol_eV": 0.43, "slope_of_the_layer's_initial_state_shifts_along_z_in_PBEsol_eV_per_nm": -0.09, "part of the line that is screening by the other layers, in the continuum model, eV": 0.03}, {"line": "O 1s", "layer": "amorphous Al₂O₃", "inner_atoms": 36, "of_which_a_hole_counts_in_the_mean": 3, "shift_eV": "the zero", "O 1s binding energy from the valence edge of amorphous Al₂O₃, eV": {"HSE06": 528.57, "r²SCAN": 529.46, "PBEsol": 529.8}, "standard_deviation_of_their_initial_state_shifts_in_PBEsol_eV": 0.51, "slope_of_the_layer's_initial_state_shifts_along_z_in_PBEsol_eV_per_nm": -0.09, "part of the line that is screening by the other layers, in the continuum model, eV": 0.03}, {"line": "O 1s", "layer": "amorphous SiO₂", "inner_atoms": 33, "of_which_a_hole_counts_in_the_mean": 3, "shift_eV": {"HSE06": 0.68, "r²SCAN": 0.68, "PBEsol": 0.68}, "O 1s binding energy from the valence edge of amorphous Al₂O₃, eV": {"HSE06": 529.25, "r²SCAN": 530.14, "PBEsol": 530.48}, "standard_deviation_of_their_initial_state_shifts_in_PBEsol_eV": 0.16, "slope_of_the_layer's_initial_state_shifts_along_z_in_PBEsol_eV_per_nm": -0.02, "part of the line that is screening by the other layers, in the continuum model, eV": -0.04}], "the_same_atoms_in_the_clean_stack": [{"atom": "O91", "place": "1.1 Å into the amorphous SiO₂ from interface 2", "bonds_angstrom": {"Si155": 1.6, "Al48": 1.694}, "bond_angles_degrees": [122], "iao_charge": -0.92, "O 1s shift, eV": {"HSE06": -0.06, "r²SCAN": -0.06, "PBEsol": -0.06}, "parts_of_PBEsol's_shift_eV": {"initial_state": -0.46, "final_state": 0.4}}, {"atom": "Al27", "place": "1.9 Å into the amorphous Al₂O₃ from interface 2", "bonds_angstrom": {"O123": 1.75, "O221": 1.774, "O197": 1.799, "O82": 1.806}, "iao_charge": 1.37, "Al 2p shift, eV": {"HSE06": 0.35, "r²SCAN": 0.34, "PBEsol": 0.33}, "parts_of_PBEsol's_shift_eV": {"initial_state": 0.27, "final_state": 0.06}}, {"atom": "Al48", "place": "0.2 Å into the amorphous Al₂O₃ from interface 2", "bonds_angstrom": {"O91": 1.694, "O90": 1.755, "O227": 1.782, "O67": 1.809}, "iao_charge": 1.41, "Al 2p shift, eV": {"HSE06": 0.23, "r²SCAN": 0.23, "PBEsol": 0.25}, "parts_of_PBEsol's_shift_eV": {"initial_state": 0.03, "final_state": 0.22}}], "with_the_defect": [{"charge": "+1", "net_spin_moment_mu_B": 0, "Fermi levels at which our DFT code's HSE06 has it lowest of the charges that stayed at the defect, in eV over the valence edge of amorphous Al₂O₃ where that layer comes nearest, in a gap of 5.44 eV": [0.0, 3.84], "place": "1.9 Å into the amorphous SiO₂ from interface 2", "new_bonds_angstrom": {"Al3–O74": 2.03, "Al37–O190": 2.19, "O91–H236": 0.97}, "broken_bonds_angstrom": {"Al37–O197": 3.28}, "atoms_with_a_hole": [{"atom": "O91", "which": "bonded to the added H", "place": "1.2 Å into the amorphous SiO₂ from interface 2", "bonds_angstrom": {"H236": 0.972, "Si155": 1.74, "Al48": 1.819}, "bond_angles_degrees": [118, 120, 121], "iao_charge": -0.77, "O 1s shift, eV": {"HSE06": 4.05, "r²SCAN": 4.01, "PBEsol": 3.83}, "parts_of_PBEsol's_shift_eV": {"initial_state": 3.05, "final_state": 0.78}, "change_eV": {"HSE06": 4.12, "r²SCAN": 4.08, "PBEsol": 3.88}, "parts_of_PBEsol's_change_eV": {"initial_state": 3.5, "final_state": 0.38}, "size_check_eV": 0.06}, {"atom": "Al27", "which": "4.7 Å from the defect's centre", "place": "1.9 Å into the amorphous Al₂O₃ from interface 2", "bonds_angstrom": {"O197": 1.741, "O123": 1.754, "O221": 1.796, "O82": 1.824}, "iao_charge": 1.37, "Al 2p shift, eV": {"HSE06": 0.69, "r²SCAN": 0.68, "PBEsol": 0.68}, "parts_of_PBEsol's_shift_eV": {"initial_state": 0.56, "final_state": 0.12}, "change_eV": {"HSE06": 0.34, "r²SCAN": 0.34, "PBEsol": 0.34}, "parts_of_PBEsol's_change_eV": {"initial_state": 0.29, "final_state": 0.05}, "size_check_eV": -0.02}, {"atom": "Al48", "which": "2.5 Å from the defect's centre", "place": "0.1 Å into the amorphous Al₂O₃ from interface 2", "bonds_angstrom": {"O90": 1.74, "O67": 1.757, "O227": 1.761, "O91": 1.819}, "iao_charge": 1.44, "Al 2p shift, eV": {"HSE06": 1.78, "r²SCAN": 1.74, "PBEsol": 1.7}, "parts_of_PBEsol's_shift_eV": {"initial_state": 1.48, "final_state": 0.22}, "change_eV": {"HSE06": 1.55, "r²SCAN": 1.52, "PBEsol": 1.45}, "parts_of_PBEsol's_change_eV": {"initial_state": 1.45, "final_state": 0.0}, "size_check_eV": -0.02}], "near_atoms_angstrom": {"H236": [0.0, 0.0, 0.0], "O91": [0.64, 0.07, 0.73], "O225": [-1.59, -1.18, -0.95], "Si155": [1.6, 1.5, 0.94], "Al48": [0.61, -1.16, 2.07], "O63": [1.44, 2.31, -0.43], "O90": [-0.98, -1.84, 2.12], "O220": [0.63, -2.68, -1.21], "O233": [-0.77, 1.26, -2.68], "Si141": [-0.95, -2.52, -1.59], "O197": [1.04, 2.14, 2.28], "O202": [3.09, 0.93, 1.14], "Si159": [-3.17, -0.84, -1.24], "O69": [-1.88, 2.81, -0.98], "O204": [-3.02, 0.35, 1.79], "O193": [-3.19, 0.73, -1.36], "Si151": [-2.23, 1.77, -2.14], "Al27": [0.43, 2.66, 3.82]}, "PBEsol's initial-state changes of the near atoms' lines, with no hole, eV": {"O91 1s": 3.5, "O225 1s": 1.05, "Si155 2p": 1.26, "Al48 2p": 1.45, "O63 1s": 0.98, "O90 1s": 0.68, "O220 1s": 0.77, "O233 1s": 0.67, "Si141 2p": 0.85, "O197 1s": 0.1, "O202 1s": 0.88, "Si159 2p": 0.77, "O69 1s": 0.74, "O204 1s": 0.78, "O193 1s": 0.67, "Si151 2p": 0.64}}, {"charge": "−1", "net_spin_moment_mu_B": 0, "Fermi levels at which our DFT code's HSE06 has it lowest of the charges that stayed at the defect, in eV over the valence edge of amorphous Al₂O₃ where that layer comes nearest, in a gap of 5.44 eV": [3.86, 5.44], "place": "1.5 Å into the amorphous Al₂O₃ from interface 2", "new_bonds_angstrom": {"Al16–O123": 1.85, "Al27–O67": 2.23, "Al27–H236": 1.66, "Al35–O59": 2.0}, "atoms_with_a_hole": [{"atom": "O91", "which": "3.6 Å from the defect's centre", "place": "1.1 Å into the amorphous SiO₂ from interface 2", "bonds_angstrom": {"Si155": 1.602, "Al48": 1.705}, "bond_angles_degrees": [119], "iao_charge": -0.93, "O 1s shift, eV": {"HSE06": -0.67, "r²SCAN": -0.67, "PBEsol": -0.64}, "parts_of_PBEsol's_shift_eV": {"initial_state": -1.02, "final_state": 0.38}, "change_eV": {"HSE06": -0.61, "r²SCAN": -0.61, "PBEsol": -0.58}, "parts_of_PBEsol's_change_eV": {"initial_state": -0.57, "final_state": -0.01}, "size_check_eV": 0.03}, {"atom": "Al27", "which": "bonded to the added H", "place": "2.0 Å into the amorphous Al₂O₃ from interface 2", "bonds_angstrom": {"H236": 1.66, "O221": 1.845, "O82": 1.893, "O197": 1.928, "O123": 1.964, "O67": 2.225}, "iao_charge": 1.19, "Al 2p shift, eV": {"HSE06": -0.58, "r²SCAN": -0.57, "PBEsol": -0.58}, "parts_of_PBEsol's_shift_eV": {"initial_state": -0.42, "final_state": -0.16}, "change_eV": {"HSE06": -0.93, "r²SCAN": -0.91, "PBEsol": -0.91}, "parts_of_PBEsol's_change_eV": {"initial_state": -0.69, "final_state": -0.22}, "size_check_eV": 0.05}, {"atom": "Al48", "which": "3.6 Å from the defect's centre", "place": "0.3 Å into the amorphous Al₂O₃ from interface 2", "bonds_angstrom": {"O91": 1.705, "O227": 1.761, "O90": 1.761, "O67": 1.807}, "iao_charge": 1.39, "Al 2p shift, eV": {"HSE06": -0.54, "r²SCAN": -0.54, "PBEsol": -0.47}, "parts_of_PBEsol's_shift_eV": {"initial_state": -0.67, "final_state": 0.2}, "change_eV": {"HSE06": -0.78, "r²SCAN": -0.76, "PBEsol": -0.72}, "parts_of_PBEsol's_change_eV": {"initial_state": -0.7, "final_state": -0.02}, "size_check_eV": 0.01}], "near_atoms_angstrom": {"H236": [0.0, 0.0, 0.0], "Al27": [1.56, 0.31, 0.46], "Al29": [-1.22, -0.56, 1.41], "O111": [-2.29, 0.26, 0.18], "O123": [0.81, -0.37, 2.14], "O185": [-0.63, -2.19, 0.97], "O221": [1.29, 2.13, 0.28], "O197": [2.26, 0.56, -1.32], "Al17": [-1.83, 1.94, -0.26], "O84": [-1.24, 1.59, -1.81], "O67": [1.94, -1.88, 0.3], "O204": [-1.66, -1.6, -1.56], "Al41": [0.91, -2.15, 1.87], "Si163": [-2.82, -0.64, -1.08], "O97": [-1.12, 2.74, 1.07], "Al1": [-1.08, -2.93, -0.58], "O230": [-1.51, 0.53, 2.75], "Al48": [1.9, -2.81, -1.24], "O91": [1.88, -1.74, -2.58]}, "PBEsol's initial-state changes of the near atoms' lines, with no hole, eV": {"Al27 2p": -0.69, "Al29 2p": -0.12, "O111 1s": -0.71, "O123 1s": -0.61, "O185 1s": -0.36, "O221 1s": -0.99, "O197 1s": -0.79, "Al17 2p": -0.6, "O84 1s": -0.57, "O67 1s": -0.35, "O204 1s": -0.52, "Al41 2p": -0.19, "Si163 2p": -0.6, "O97 1s": -0.46, "Al1 2p": -0.42, "O230 1s": -0.44}}], "agreement_of_the_functionals_on_the_changes": {"margin": 0.1, "all methods": {"on_each_atom's_sign": {"agree": 6, "disagree": 0}, "on_each_pair's_order": {"agree": 15, "disagree": 0}}, "r²SCAN against HSE06": {"on_each_atom's_sign": {"agree": 6, "disagree": 0}, "on_each_pair's_order": {"agree": 15, "disagree": 0}, "mean_difference": -0.005, "mean_absolute_difference_as_percent_of_the_mean_size": 1.3, "mean_absolute_difference_in_changes_between_atoms_as_percent_of_their_mean_size": 1.4}, "PBEsol against HSE06": {"on_each_atom's_sign": {"agree": 6, "disagree": 0}, "on_each_pair's_order": {"agree": 15, "disagree": 0}, "mean_difference": -0.0383, "mean_absolute_difference_as_percent_of_the_mean_size": 5.4, "mean_absolute_difference_in_changes_between_atoms_as_percent_of_their_mean_size": 5.8}}, "median minutes for one hole on 32 CPUs, with each functional starting from the last one's orbitals": {"PBEsol": 2.5, "r²SCAN": 3.0, "HSE06": 12.1}, "run_times": ["single points of the ground state in VASP, in PBEsol, then r²SCAN, then HSE06, 3 runs (235 to 236 atoms): 1,834 to 2,180 s each on 32 vCPUs (AMD EPYC).", "single points with a core hole in VASP, in PBEsol, then r²SCAN, then HSE06, 18 runs (235 to 236 atoms): 720 to 2,005 s each on 32 vCPUs (AMD EPYC, Intel Xeon)."]}